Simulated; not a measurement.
{"formula": "Ca5Al2Si2N8", "space_group": "Pbcn", "property": "Raman spectrum", "method": {"name": "harmonic modes at Γ, from force constants, Born charges and Raman tensors by perturbation theory in r²SCAN, with Placzek's formula for a powder's areas at 532 nm and 300 K, off resonance", "program": "The DFT code, with our own scripts for the modes, their symmetries and their areas", "known_error": "In our tests on 40 insulators, half of 110 measured Raman lines were met within 1.4%, and nine in ten within 7%; the line of largest area was the one that is measured strongest in 8 of 10 crystals (whose spectra we took from memory), and no efficiency was set against a measured one."}, "notes": ["Strongest means of largest area. Widths aren't calculated, and a narrow line may stand taller.", "Only a few kinds of bond are examined in naming a mode's motion, so it may also stretch others.", "The remaining notes are on the crystal's structure and ground state.", "The gap in r²SCAN is typically 20 to 30% too narrow, by our tests."], "caution": "Some of these results are doubtful; see the notes after them.", "structure": {"cell": {"a": 9.225, "b": 6.141, "c": 15.448}, "sites": [["Ca", "4c", 0, 0.1384, 0.25], ["Ca", "8d", 0.141, 0.1259, 0.5748], ["Ca", "8d", 0.1976, 0.1698, 0.8964], ["Al", "8d", 0.1451, 0.411, 0.737], ["Si", "8d", 0.0065, 0.4064, 0.4294], ["N", "8d", 0.0188, 0.4275, 0.8385], ["N", "8d", 0.0466, 0.1409, 0.4097], ["N", "8d", 0.1409, 0.4858, 0.0052], ["N", "8d", 0.2242, 0.1362, 0.7328]], "relaxed_in": "r²SCAN", "starting_structure": "a calculated one from the Materials Project"}, "values": {"lines_allowed_by_symmetry": 102, "strongest_line_cm-1": 280, "strongest_line_percent_of_area": 9, "strongest_line_efficiency_1e-9_per_cm_per_sr": 27, "total_efficiency_1e-9_per_cm_per_sr": 290, "lines": [{"frequency_cm-1": 91, "symmetry": "B1g", "area_percent_of_strongest": "<1", "kinetic_energy_and_motion": "Ca 44%, Al 27%, N 26%"}, {"frequency_cm-1": 105, "symmetry": "B3g", "area_percent_of_strongest": "<1", "kinetic_energy_and_motion": "Ca 94%"}, {"frequency_cm-1": 110, "symmetry": "Ag", "area_percent_of_strongest": 5, "kinetic_energy_and_motion": "Ca 61%, Al 20%, N 17%"}, {"frequency_cm-1": 115, "symmetry": "B1g", "area_percent_of_strongest": 32, "kinetic_energy_and_motion": "Ca 77%, N 17%"}, {"frequency_cm-1": 119, "symmetry": "Ag", "area_percent_of_strongest": 5, "kinetic_energy_and_motion": "Ca 75%"}, {"frequency_cm-1": 133, "symmetry": "B2g", "area_percent_of_strongest": 4, "kinetic_energy_and_motion": "Ca 95%"}, {"frequency_cm-1": 136, "symmetry": "B3g", "area_percent_of_strongest": 1, "kinetic_energy_and_motion": "Ca 49%, N 35%, Al 16%"}, {"frequency_cm-1": 139, "symmetry": "B1g", "area_percent_of_strongest": "<1", "kinetic_energy_and_motion": "Ca 77%, N 16%"}, {"frequency_cm-1": 140, "symmetry": "B2g", "area_percent_of_strongest": 3, "kinetic_energy_and_motion": "Ca 92%"}, {"frequency_cm-1": 152, "symmetry": "Ag", "area_percent_of_strongest": 5, "kinetic_energy_and_motion": "Ca 69%, N 23%"}, {"frequency_cm-1": 157, "symmetry": "B3g", "area_percent_of_strongest": 4, "kinetic_energy_and_motion": "Ca 81%, N 15%"}, {"frequency_cm-1": 164, "symmetry": "B1g", "area_percent_of_strongest": 22, "kinetic_energy_and_motion": "Ca 69%, N 21%"}, {"frequency_cm-1": 165, "symmetry": "Ag", "area_percent_of_strongest": 2, "kinetic_energy_and_motion": "Ca 80%"}, {"frequency_cm-1": 181, "symmetry": "B3g", "area_percent_of_strongest": 4, "kinetic_energy_and_motion": "Ca 66%, N 20%"}, {"frequency_cm-1": 186, "symmetry": "B3g", "area_percent_of_strongest": "<1", "kinetic_energy_and_motion": "Ca 80%"}, {"frequency_cm-1": 188, "symmetry": "Ag", "area_percent_of_strongest": 12, "kinetic_energy_and_motion": "Ca 63%, N 33%"}, {"frequency_cm-1": 191, "symmetry": "B3g", "area_percent_of_strongest": "<1", "kinetic_energy_and_motion": "Ca 74%"}, {"frequency_cm-1": 191, "symmetry": "B2g", "area_percent_of_strongest": "<1", "kinetic_energy_and_motion": "Ca 90%"}, {"frequency_cm-1": 197, "symmetry": "Ag", "area_percent_of_strongest": 8, "kinetic_energy_and_motion": "Ca 89%"}, {"frequency_cm-1": 201, "symmetry": "B2g", "area_percent_of_strongest": 11, "kinetic_energy_and_motion": "Ca 92%"}, {"frequency_cm-1": 205, "symmetry": "B1g", "area_percent_of_strongest": "<1", "kinetic_energy_and_motion": "Ca 80%"}, {"frequency_cm-1": 212, "symmetry": "B3g", "area_percent_of_strongest": "<1", "kinetic_energy_and_motion": "Ca 74%, N 19%"}, {"frequency_cm-1": 216, "symmetry": "B1g", "area_percent_of_strongest": 1, "kinetic_energy_and_motion": "Ca 93%"}, {"frequency_cm-1": 222, "symmetry": "B1g", "area_percent_of_strongest": "<1", "kinetic_energy_and_motion": "Ca 86%"}, {"frequency_cm-1": 225, "symmetry": "B2g", "area_percent_of_strongest": 8, "kinetic_energy_and_motion": "Ca 82%"}, {"frequency_cm-1": 227, "symmetry": "B3g", "area_percent_of_strongest": "<1", "kinetic_energy_and_motion": "Ca 94%"}, {"frequency_cm-1": 227, "symmetry": "Ag", "area_percent_of_strongest": 4, "kinetic_energy_and_motion": "N 51%, Ca 39%"}, {"frequency_cm-1": 240, "symmetry": "B1g", "area_percent_of_strongest": 2, "kinetic_energy_and_motion": "Ca 51%, N 39%"}, {"frequency_cm-1": 243, "symmetry": "Ag", "area_percent_of_strongest": 2, "kinetic_energy_and_motion": "Ca 50%, N 36%"}, {"frequency_cm-1": 245, "symmetry": "B2g", "area_percent_of_strongest": "<1", "kinetic_energy_and_motion": "Ca 57%, N 23%, Si 15%"}, {"frequency_cm-1": 252, "symmetry": "Ag", "area_percent_of_strongest": 12, "kinetic_energy_and_motion": "Ca 49%, N 31%, Al 19%"}, {"frequency_cm-1": 266, "symmetry": "B3g", "area_percent_of_strongest": 9, "kinetic_energy_and_motion": "Ca 46%, N 28%, Si 15%"}, {"frequency_cm-1": 267, "symmetry": "B2g", "area_percent_of_strongest": "<1", "kinetic_energy_and_motion": "Ca 60%, N 30%"}, {"frequency_cm-1": 275, "symmetry": "B1g", "area_percent_of_strongest": 21, "kinetic_energy_and_motion": "Ca 49%, N 36%"}, {"frequency_cm-1": 276, "symmetry": "B3g", "area_percent_of_strongest": 2, "kinetic_energy_and_motion": "N 60%, Si 17%"}, {"frequency_cm-1": 280, "symmetry": "Ag", "area_percent_of_strongest": 100, "kinetic_energy_and_motion": "Ca 63%, N 30%"}, {"frequency_cm-1": 284, "symmetry": "B1g", "area_percent_of_strongest": 8, "kinetic_energy_and_motion": "Ca 68%, N 24%"}, {"frequency_cm-1": 292, "symmetry": "B2g", "area_percent_of_strongest": "<1", "kinetic_energy_and_motion": "N 64%, Ca 20%"}, {"frequency_cm-1": 299, "symmetry": "B3g", "area_percent_of_strongest": 6, "kinetic_energy_and_motion": "N 44%, Ca 27%, Al 18%"}, {"frequency_cm-1": 302, "symmetry": "B1g", "area_percent_of_strongest": 25, "kinetic_energy_and_motion": "N 66%, Ca 19%"}, {"frequency_cm-1": 304, "symmetry": "B2g", "area_percent_of_strongest": "<1", "kinetic_energy_and_motion": "N 73%, Ca 24%"}, {"frequency_cm-1": 304, "symmetry": "Ag", "area_percent_of_strongest": 6, "kinetic_energy_and_motion": "N 60%, Ca 30%"}, {"frequency_cm-1": 304, "symmetry": "B3g", "area_percent_of_strongest": 13, "kinetic_energy_and_motion": "Ca 34%, N 29%, Al 26%"}, {"frequency_cm-1": 314, "symmetry": "B3g", "area_percent_of_strongest": 3, "kinetic_energy_and_motion": "N 57%, Ca 37%"}, {"frequency_cm-1": 321, "symmetry": "B2g", "area_percent_of_strongest": 7, "kinetic_energy_and_motion": "N 74%, Al 19%"}, {"frequency_cm-1": 330, "symmetry": "B1g", "area_percent_of_strongest": 5, "kinetic_energy_and_motion": "N 67%, Ca 16%"}, {"frequency_cm-1": 337, "symmetry": "B2g", "area_percent_of_strongest": 3, "kinetic_energy_and_motion": "N 59%, Ca 28%"}, {"frequency_cm-1": 343, "symmetry": "B3g", "area_percent_of_strongest": "<1", "kinetic_energy_and_motion": "N 59%, Al 32%"}, {"frequency_cm-1": 343, "symmetry": "Ag", "area_percent_of_strongest": 30, "kinetic_energy_and_motion": "N 78%, Si 16%"}, {"frequency_cm-1": 354, "symmetry": "B2g", "area_percent_of_strongest": 1, "kinetic_energy_and_motion": "N 41%, Al 23%, Ca 21%"}, {"frequency_cm-1": 358, "symmetry": "B1g", "area_percent_of_strongest": "<1", "kinetic_energy_and_motion": "N 50%, Ca 29%"}, {"frequency_cm-1": 374, "symmetry": "B1g", "area_percent_of_strongest": 10, "kinetic_energy_and_motion": "N 66%, Si 22%"}, {"frequency_cm-1": 385, "symmetry": "Ag", "area_percent_of_strongest": 45, "kinetic_energy_and_motion": "N 46%, Al 27%, Si 18%"}, {"frequency_cm-1": 390, "symmetry": "B3g", "area_percent_of_strongest": "<1", "kinetic_energy_and_motion": "N 70%, Al 22%"}, {"frequency_cm-1": 396, "symmetry": "B1g", "area_percent_of_strongest": 25, "kinetic_energy_and_motion": "N 67%, Al 22%"}, {"frequency_cm-1": 403, "symmetry": "B3g", "area_percent_of_strongest": 6, "kinetic_energy_and_motion": "N 70%, Al 15%"}, {"frequency_cm-1": 407, "symmetry": "B2g", "area_percent_of_strongest": "<1", "kinetic_energy_and_motion": "Al 55%, N 34%"}, {"frequency_cm-1": 416, "symmetry": "Ag", "area_percent_of_strongest": 29, "kinetic_energy_and_motion": "N 46%, Al 30%, Si 21%"}, {"frequency_cm-1": 417, "symmetry": "B2g", "area_percent_of_strongest": "<1", "kinetic_energy_and_motion": "N 67%, Al 19%"}, {"frequency_cm-1": 422, "symmetry": "B1g", "area_percent_of_strongest": 10, "kinetic_energy_and_motion": "N 68%"}, {"frequency_cm-1": 444, "symmetry": "Ag", "area_percent_of_strongest": 6, "kinetic_energy_and_motion": "N 65%, Si 24%"}, {"frequency_cm-1": 447, "symmetry": "B2g", "area_percent_of_strongest": "<1", "kinetic_energy_and_motion": "N 46%, Si 40%"}, {"frequency_cm-1": 451, "symmetry": "B3g", "area_percent_of_strongest": "<1", "kinetic_energy_and_motion": "N 56%, Si 35%"}, {"frequency_cm-1": 456, "symmetry": "B1g", "area_percent_of_strongest": 51, "kinetic_energy_and_motion": "N 47%, Si 42%"}, {"frequency_cm-1": 456, "symmetry": "Ag", "area_percent_of_strongest": 38, "kinetic_energy_and_motion": "N 47%, Al 30%, Si 20%"}, {"frequency_cm-1": 469, "symmetry": "B3g", "area_percent_of_strongest": 5, "kinetic_energy_and_motion": "Si 41%, N 41%"}, {"frequency_cm-1": 480, "symmetry": "B2g", "area_percent_of_strongest": 10, "kinetic_energy_and_motion": "N 56%, Al 21%, Si 20%"}, {"frequency_cm-1": 491, "symmetry": "Ag", "area_percent_of_strongest": 9, "kinetic_energy_and_motion": "N 52%, Si 27%, Al 17%"}, {"frequency_cm-1": 494, "symmetry": "B2g", "area_percent_of_strongest": 10, "kinetic_energy_and_motion": "Si 42%, N 39%, Al 17%"}, {"frequency_cm-1": 525, "symmetry": "Ag", "area_percent_of_strongest": 15, "kinetic_energy_and_motion": "Al 45%, N 37%, Si 16%"}, {"frequency_cm-1": 534, "symmetry": "B1g", "area_percent_of_strongest": "<1", "kinetic_energy_and_motion": "Al 41%, N 38%, Si 17%"}, {"frequency_cm-1": 542, "symmetry": "B2g", "area_percent_of_strongest": 63, "kinetic_energy_and_motion": "N 59%, Al 24%, Si 15%"}, {"frequency_cm-1": 544, "symmetry": "B1g", "area_percent_of_strongest": "<1", "kinetic_energy_and_motion": "Al 82%"}, {"frequency_cm-1": 560, "symmetry": "B1g", "area_percent_of_strongest": 2, "kinetic_energy_and_motion": "N 55%, Si 37%"}, {"frequency_cm-1": 565, "symmetry": "Ag", "area_percent_of_strongest": 19, "kinetic_energy_and_motion": "N 59%, Si 20%, Al 19%"}, {"frequency_cm-1": 566, "symmetry": "B3g", "area_percent_of_strongest": "<1", "kinetic_energy_and_motion": "N 67%, Si 24%"}, {"frequency_cm-1": 575, "symmetry": "B3g", "area_percent_of_strongest": 6, "kinetic_energy_and_motion": "N 44%, Si 30%, Al 24%"}, {"frequency_cm-1": 579, "symmetry": "B2g", "area_percent_of_strongest": 27, "kinetic_energy_and_motion": "N 50%, Al 31%, Si 18%"}, {"frequency_cm-1": 601, "symmetry": "Ag", "area_percent_of_strongest": 15, "kinetic_energy_and_motion": "N 44%, Si 37%, Al 18%"}, {"frequency_cm-1": 606, "symmetry": "B1g", "area_percent_of_strongest": 11, "kinetic_energy_and_motion": "N 46%, Si 30%, Al 23%"}, {"frequency_cm-1": 607, "symmetry": "B2g", "area_percent_of_strongest": 2, "kinetic_energy_and_motion": "N 38%, Si 30%, Al 30%"}, {"frequency_cm-1": 620, "symmetry": "B3g", "area_percent_of_strongest": 6, "kinetic_energy_and_motion": "N 59%, Si 21%, Al 19%"}, {"frequency_cm-1": 645, "symmetry": "B2g", "area_percent_of_strongest": 6, "kinetic_energy_and_motion": "N 92%; stretches Si–N"}, {"frequency_cm-1": 646, "symmetry": "B1g", "area_percent_of_strongest": 2, "kinetic_energy_and_motion": "N 92%; stretches Si–N"}, {"frequency_cm-1": 656, "symmetry": "Ag", "area_percent_of_strongest": 38, "kinetic_energy_and_motion": "N 95%; stretches Si–N"}, {"frequency_cm-1": 696, "symmetry": "B3g", "area_percent_of_strongest": "<1", "kinetic_energy_and_motion": "N 80%, Al 17%"}, {"frequency_cm-1": 801, "symmetry": "B1g", "area_percent_of_strongest": "<1", "kinetic_energy_and_motion": "N 83%, Si 16%; stretches Si–N"}, {"frequency_cm-1": 803, "symmetry": "B3g", "area_percent_of_strongest": 6, "kinetic_energy_and_motion": "N 92%; stretches Si–N"}, {"frequency_cm-1": 803, "symmetry": "B2g", "area_percent_of_strongest": "<1", "kinetic_energy_and_motion": "N 92%; stretches Si–N"}, {"frequency_cm-1": 804, "symmetry": "Ag", "area_percent_of_strongest": 63, "kinetic_energy_and_motion": "N 92%; stretches Si–N"}, {"frequency_cm-1": 850, "symmetry": "Ag", "area_percent_of_strongest": 9, "kinetic_energy_and_motion": "N 77%, Al 22%"}, {"frequency_cm-1": 850, "symmetry": "B3g", "area_percent_of_strongest": "<1", "kinetic_energy_and_motion": "N 78%, Al 22%"}, {"frequency_cm-1": 852, "symmetry": "B1g", "area_percent_of_strongest": "<1", "kinetic_energy_and_motion": "N 84%; stretches Si–N"}, {"frequency_cm-1": 873, "symmetry": "B1g", "area_percent_of_strongest": 2, "kinetic_energy_and_motion": "N 91%"}, {"frequency_cm-1": 878, "symmetry": "B2g", "area_percent_of_strongest": "<1", "kinetic_energy_and_motion": "N 81%; stretches Si–N"}, {"frequency_cm-1": 878, "symmetry": "B3g", "area_percent_of_strongest": 11, "kinetic_energy_and_motion": "N 68%, Si 29%; stretches Si–N"}, {"frequency_cm-1": 899, "symmetry": "Ag", "area_percent_of_strongest": 67, "kinetic_energy_and_motion": "N 64%, Si 36%; stretches Si–N"}, {"frequency_cm-1": 911, "symmetry": "B3g", "area_percent_of_strongest": "<1", "kinetic_energy_and_motion": "N 72%, Si 26%; stretches Si–N"}, {"frequency_cm-1": 912, "symmetry": "B1g", "area_percent_of_strongest": 9, "kinetic_energy_and_motion": "N 66%, Si 33%; stretches Si–N"}, {"frequency_cm-1": 915, "symmetry": "B2g", "area_percent_of_strongest": "<1", "kinetic_energy_and_motion": "N 68%, Si 31%; stretches Si–N"}, {"frequency_cm-1": 938, "symmetry": "Ag", "area_percent_of_strongest": 44, "kinetic_energy_and_motion": "N 81%, Si 18%; stretches Si–N"}, {"frequency_cm-1": 948, "symmetry": "B2g", "area_percent_of_strongest": "<1", "kinetic_energy_and_motion": "N 84%; stretches Si–N"}], "optical_modes_by_where_symmetry_allows_them": {"Raman": "25Ag + 26B1g + 25B2g + 26B3g", "infrared": "25B1u + 24B2u + 25B3u", "neither Raman nor infrared": "25Au"}, "mean_electronic_permittivity": 4.77}, "ground_state": {"method": "r²SCAN", "program": "dft", "energy_above_hull_meV_per_atom": 0, "magnetic_order": "none"}, "notes_on_the_results": {"notes": ["The line at 899 cm⁻¹ is 67% as strong as the strongest, so the calculation's error could make them change places.", "In the vibration at 280 cm⁻¹, with the largest move of an atom taken as 0.1 Å, the first-order changes of length include −0.01 to +0.02 Å for Si–N (1.70 to 1.83 Å long, and changing most at 1.83), −0.01 to +0.02 Å for Al–N (1.84 to 1.96 Å long, and changing most at 1.91) and −0.13 to +0.12 Å for Ca–N (2.37 to 2.72 Å long, and changing most at 2.51).", "For the three strongest lines, the sites with at least 15% of the kinetic energy are: Ca3 (44%) and Ca2 (18%) in the Ag line at 280 cm⁻¹; N2 (62%) and Si (36%) in the Ag line at 899 cm⁻¹; N1 (34%), Al (24%) and Si (15%) in the B2g line at 542 cm⁻¹. An element's sites are numbered in the structure's order.", "A separate calculation of its harmonic spectrum, by frozen waves, found no imaginary mode at its own wavevectors."]}, "run_times": {"this_property": ["r²SCAN DFPT Γ-point phonons, permittivity and Born charges with their ground state (68 atoms, 12 k-points, further k-points of its own for the field's response): 4.5 min on 16 vCPUs (Intel Xeon).", "r²SCAN DFPT Raman tensors and χ⁽²⁾ with their ground state (68 atoms, 6 k-points, 24-point k-mesh for the density and further k-points of its own for the field's response): 8.1 min on 16 vCPUs (AMD EPYC).", "Together these used 3.4 vCPU-hours."]}}